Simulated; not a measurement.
{"material": "amorphous SiO₂/largely crystalline HfO₂ with an oxide layer of 50% Li and 50% Sr", "family": "dipole layers between amorphous silica and largely crystalline hafnia", "design": {"dopant": "Sr", "codopant": "Li", "share": 50}, "added_cations_1e14_per_cm2": {"Li": 3.63, "Sr": 3.63}, "method": "Learned potentials made this structure. NEP89 quenched the two films, and PET-MAD relaxed them, and then, with every mass set to 25 u, melted the middle of the stack at 5000 K, held it at 3200 K for 4.5 ps, cooled it to 1400 K in 9 ps and then to 100 K, and relaxed it. r²SCAN at 500 eV (PAW, Γ point, dipole correction) then relaxed it for up to 12 steps, towards 0.12 eV/Å. Atoms tagged 0 stayed where the potentials put them, and those tagged 2 moved as one body. The undoped stacks' and crystalline oxides' values were calculated beforehand in the DFT code, with the same PAW files. A threshold shift is the vacuum step of a blank, which is the same stack with a layer of HfO₂, less this stack's.", "check_against_measurements": "This method missed its check: for six elements, differences between mean shifts were 0.32 V off, where 0.25 was allowed and predicting no change gives 0.44. That supports a large change's direction, and not its size. The other quantities are unchecked. No measured shift was compared for Li. Measured with Sr alone, in other stacks: the most negative of five caps of unknown dose (Kirsch et al., Applied Physics Letters, 2008), whose shifts were 0.25 to 0.6 V in size (Sivasubramani et al., VLSI Symposium 2007).", "limits": "There is no silicon channel, gate metal or fixed charge, and the layer was put at the interface by hand. The potentials have no explicit long-range electrostatics. PET-MAD's energies favour large dipoles more than r²SCAN's do, so it probably exaggerates differences between layers. The slab's free faces can set its gap. The melt's height is fixed by an assumed volume for each oxide, which the added thickness mostly repeats.", "note": "This is one small glass. Its step scatters from glass to glass by 0.6 to 1.2 V, depending on the layer, so only the mean of many is a prediction. A state's shares are as the DFT code divides it among the atoms, and another division would give other shares.", "zero_of_the_shifts": "The blank only adds HfO₂ to HfO₂, which should shift nothing, yet its vacuum step lies 0.26 ± 0.05 V from that of the stack with no layer, for an unknown cause. So the zero of these shifts is unsure by about that much, and those from the blank were mostly more negative than the measured ones.", "threshold_shift_of_all_cells_V": {"mean": -0.884, "standard_error": 0.082, "cells": 128, "mean_from_the_stack_with_no_layer": -0.619}, "r2SCAN": {"vacuum_step_hafnia_less_silica_eV": -0.457, "slab_gap_eV": 4.327, "highest_filled_state_shares": {"O": 0.95, "Si": 0.0, "Hf": 0.04, "Sr": 0.0, "Li": 0.01}, "lowest_empty_state_shares": {"O": 0.45, "Si": 0.03, "Hf": 0.48, "Sr": 0.02, "Li": 0.01}, "threshold_shift_V": -0.57, "largest_force_left_eV_per_angstrom": 0.093, "dopants": {"Li": {"effective_coordination_number": 2.69, "oxygen_bond_angstrom": 1.975, "share_of_its_oxygens_on_Si": 0.44, "share_of_its_oxygens_on_Hf": 0.67}, "Sr": {"effective_coordination_number": 4.67, "oxygen_bond_angstrom": 2.516, "share_of_its_oxygens_on_Si": 0.53, "share_of_its_oxygens_on_Hf": 0.71}}, "Si_O_Si_bridges": 42, "oxygens_on_one_Si": 12, "O_O_bonds": 0}, "structure_from_the_learned_potentials": {"cell_angstrom": [10.5, 10.5, 28.0], "elements": "O Si O Si O O O O O O Si O Si O O O O Si O Si O O O Si O O Si O O O O Si Si Si O O Si O Si O O O O O O O Si Si Si O Si O Si Si O Si O O O O Si O Si Si O O O O O O Si O O Hf O O O O O O O Hf O O Hf O O Hf Hf Hf Hf O O O O O Hf O O O O O Hf O Hf Hf Hf O Hf O Hf Hf O O O Hf O Hf Hf O O O O Hf O O O O O O Hf O O Hf O O Hf O O Hf Hf O O O O Sr Sr Li Sr O O O Li Sr O O Li Li", "tags": "10001100010110110101101110011001111100011100111000100111100001000000010011211212221112221112221121211221212112211211211221221222211222112112221111111111111111", "positions_angstrom": [[1.203, 2.904, 10.306], [8.499, 0.38, 6.298], [6.005, 5.307, 7.891], [9.253, 5.872, 6.834], [7.374, 2.087, 11.896], [7.001, 3.67, 9.736], [2.183, 1.842, 8.079], [8.112, 10.235, 7.742], [0.698, 2.908, 6.159], [6.124, 9.04, 9.264], [9.8, 2.844, 7.006], [9.963, 6.23, 10.612], [0.977, 1.786, 9.174], [5.594, 0.103, 7.272], [4.287, 1.843, 10.994], [9.103, 0.34, 11.142], [1.512, 9.627, 7.748], [6.478, 8.489, 10.75], [10.091, 1.973, 8.342], [9.134, 7.304, 9.671], [4.383, 4.206, 9.676], [7.318, 10.379, 5.286], [6.914, 0.957, 9.624], [4.226, 3.4, 11.158], [6.808, 9.817, 11.662], [7.854, 5.862, 6.001], [1.434, 7.113, 5.984], [0.59, 9.148, 11.913], [2.789, 8.312, 9.688], [1.994, 0.681, 5.719], [9.397, 4.352, 7.372], [1.174, 1.129, 18.371], [10.339, 9.877, 10.721], [1.403, 3.148, 11.922], [9.522, 6.339, 13.29], [5.389, 7.606, 11.579], [5.011, 2.874, 6.084], [5.503, 6.865, 5.783], [4.252, 7.87, 5.791], [7.726, 7.465, 10.5], [2.914, 6.667, 11.761], [0.913, 0.379, 9.985], [9.069, 6.907, 8.097], [4.816, 9.271, 5.075], [9.858, 8.742, 9.663], [4.379, 6.776, 13.999], [7.046, 3.586, 11.359], [2.5, 8.381, 8.14], [2.096, 2.129, 6.475], [8.59, 2.023, 6.276], [3.999, 7.479, 12.571], [5.71, 4.23, 5.502], [5.738, 3.947, 8.767], [9.633, 5.376, 11.988], [8.145, 4.675, 11.855], [7.527, 0.686, 11.101], [0.281, 4.285, 12.281], [1.685, 7.072, 7.604], [0.053, 6.23, 5.866], [9.991, 10.393, 5.992], [1.025, 9.971, 6.218], [5.585, 4.063, 11.888], [6.66, 10.376, 8.454], [6.28, 5.552, 6.29], [3.852, 8.416, 7.258], [5.303, 1.534, 5.202], [3.381, 3.003, 6.05], [5.571, 2.79, 7.628], [1.128, 8.597, 5.389], [1.327, 1.841, 12.83], [5.718, 0.02, 5.649], [2.946, 6.941, 5.298], [10.449, 1.578, 17.383], [6.868, 2.957, 15.564], [6.439, 9.244, 21.105], [8.235, 10.017, 19.334], [0.969, 10.244, 19.199], [6.436, 3.998, 21.106], [5.367, 1.763, 16.083], [8.189, 3.672, 22.917], [8.189, 8.923, 22.918], [4.687, 5.112, 21.4], [2.987, 6.852, 16.522], [8.206, 2.284, 18.603], [8.436, 0.57, 17.424], [9.937, 9.246, 21.101], [1.195, 1.229, 22.865], [8.187, 10.361, 21.392], [9.92, 3.58, 18.832], [3.124, 3.229, 18.944], [9.615, 5.326, 15.207], [9.941, 1.271, 20.91], [4.689, 1.229, 22.864], [2.935, 3.999, 21.107], [6.7, 4.109, 17.257], [3.712, 9.761, 16.149], [4.689, 10.36, 21.392], [4.754, 9.796, 19.225], [1.186, 3.67, 22.925], [1.177, 8.856, 14.803], [8.35, 7.522, 18.733], [6.438, 6.522, 20.915], [2.937, 7.776, 22.496], [8.142, 4.756, 19.324], [2.937, 2.523, 22.492], [7.47, 6.046, 17.702], [9.938, 2.525, 22.493], [3.564, 8.933, 13.129], [4.626, 0.476, 17.364], [1.183, 8.923, 22.919], [1.188, 5.11, 21.399], [10.016, 8.638, 18.823], [9.908, 4.829, 17.266], [2.94, 1.276, 20.904], [6.571, 10.11, 17.37], [1.532, 5.787, 17.365], [4.684, 3.67, 22.92], [6.504, 8.808, 18.899], [2.986, 8.306, 15.163], [9.941, 3.995, 21.106], [8.181, 1.233, 22.862], [1.146, 4.871, 19.27], [1.194, 6.482, 22.868], [1.186, 10.362, 21.391], [1.042, 7.486, 18.414], [2.942, 6.526, 20.912], [2.936, 9.25, 21.11], [9.937, 6.521, 20.915], [8.19, 6.481, 22.87], [9.675, 9.542, 17.113], [6.412, 3.258, 19.087], [6.436, 1.272, 20.906], [4.689, 8.919, 22.918], [6.439, 7.773, 22.497], [8.078, 6.445, 15.851], [5.75, 4.139, 14.554], [9.938, 7.778, 22.494], [5.92, 7.179, 17.926], [2.663, 1.305, 17.766], [6.436, 2.524, 22.49], [8.19, 5.111, 21.397], [4.688, 6.479, 22.874], [4.856, 2.092, 18.742], [4.731, 4.524, 19.373], [1.145, 2.455, 19.341], [0.154, 0.595, 14.831], [2.864, 0.05, 11.561], [0.282, 8.034, 13.417], [6.715, 6.043, 13.716], [2.779, 4.151, 17.274], [8.587, 3.824, 14.677], [2.907, 3.86, 12.038], [2.753, 7.963, 19.402], [3.453, 4.615, 14.874], [1.079, 5.46, 15.372], [8.211, 1.294, 15.622], [1.559, 7.641, 10.98], [3.606, 6.521, 10.056]]}, "structure_after_r2SCAN": {"cell_angstrom": [10.5, 10.5, 28.0], "elements": "O Si O Si O O O O O O Si O Si O O O O Si O Si O O O Si O O Si O O O O Si Si Si O O Si O Si O O O O O O O Si Si Si O Si O Si Si O Si O O O O Si O Si Si O O O O O O Si O O Hf O O O O O O O Hf O O Hf O O Hf Hf Hf Hf O O O O O Hf O O O O O Hf O Hf Hf Hf O Hf O Hf Hf O O O Hf O Hf Hf O O O O Hf O O O O O O Hf O O Hf O O Hf O O Hf Hf O O O O Sr Sr Li Sr O O O Li Sr O O Li Li", "tags": "10001100010110110101101110011001111100011100111000100111100001000000010011211212221112221112221121211221212112211211211221221222211222112112221111111111111111", "positions_angstrom": [[1.236, 2.928, 10.282], [8.499, 0.38, 6.298], [6.005, 5.307, 7.891], [9.253, 5.872, 6.834], [7.486, 2.109, 11.859], [7.011, 3.704, 9.744], [2.183, 1.842, 8.079], [8.112, 10.235, 7.742], [0.698, 2.908, 6.159], [6.189, 9.014, 9.233], [9.8, 2.844, 7.006], [10.056, 6.161, 10.532], [0.988, 1.796, 9.174], [5.594, 0.103, 7.272], [4.331, 1.846, 10.944], [9.148, 0.302, 11.032], [1.512, 9.627, 7.748], [6.592, 8.5, 10.712], [10.091, 1.973, 8.342], [9.254, 7.294, 9.659], [4.405, 4.228, 9.677], [7.318, 10.379, 5.286], [6.906, 0.967, 9.613], [4.289, 3.398, 11.139], [6.872, 9.828, 11.638], [7.854, 5.862, 6.001], [1.434, 7.113, 5.984], [0.689, 9.197, 11.934], [2.815, 8.298, 9.682], [1.994, 0.681, 5.719], [9.397, 4.352, 7.372], [1.744, 1.381, 18.319], [10.432, 9.87, 10.711], [1.502, 3.16, 11.89], [9.759, 6.398, 13.197], [5.519, 7.556, 11.466], [5.011, 2.874, 6.084], [5.503, 6.865, 5.783], [4.252, 7.87, 5.791], [7.884, 7.531, 10.518], [3.032, 6.785, 11.867], [0.981, 0.394, 9.982], [9.069, 6.907, 8.097], [4.816, 9.271, 5.075], [10.054, 8.689, 9.654], [4.725, 6.896, 13.966], [7.106, 3.624, 11.375], [2.5, 8.381, 8.14], [2.096, 2.129, 6.475], [8.59, 2.023, 6.276], [4.228, 7.548, 12.561], [5.71, 4.23, 5.502], [5.738, 3.947, 8.767], [9.748, 5.368, 11.948], [8.23, 4.71, 11.855], [7.586, 0.701, 11.063], [0.379, 4.277, 12.26], [1.685, 7.072, 7.604], [0.053, 6.23, 5.866], [9.991, 10.393, 5.992], [1.025, 9.971, 6.218], [5.626, 4.018, 11.909], [6.66, 10.376, 8.454], [6.28, 5.552, 6.29], [3.852, 8.416, 7.258], [5.303, 1.534, 5.202], [3.381, 3.003, 6.05], [5.571, 2.79, 7.628], [1.128, 8.597, 5.389], [1.474, 1.842, 12.78], [5.718, 0.02, 5.649], [2.946, 6.941, 5.298], [10.988, 1.871, 17.385], [7.381, 3.145, 15.498], [7.021, 9.484, 21.033], [8.797, 10.206, 19.274], [1.541, 10.49, 19.134], [7.019, 4.237, 21.035], [5.835, 1.954, 15.935], [8.772, 3.911, 22.846], [8.771, 9.162, 22.846], [5.269, 5.352, 21.328], [3.514, 6.999, 16.475], [8.763, 2.489, 18.603], [8.97, 0.794, 17.43], [10.52, 9.485, 21.03], [1.778, 1.469, 22.793], [8.77, 10.6, 21.32], [10.498, 3.783, 18.785], [3.723, 3.432, 18.886], [10.121, 5.414, 15.122], [10.523, 1.511, 20.839], [5.272, 1.469, 22.792], [3.517, 4.238, 21.035], [7.25, 4.275, 17.194], [4.234, 9.91, 16.106], [5.271, 10.599, 21.321], [5.306, 9.964, 19.145], [1.768, 3.909, 22.853], [1.624, 8.972, 14.779], [8.955, 7.738, 18.595], [7.02, 6.761, 20.843], [3.52, 8.015, 22.425], [8.712, 4.972, 19.257], [3.52, 2.762, 22.42], [8.07, 6.226, 17.634], [10.52, 2.765, 22.421], [3.935, 9.048, 13.079], [5.181, 0.664, 17.268], [1.766, 9.162, 22.847], [1.77, 5.35, 21.328], [10.601, 8.872, 18.758], [10.422, 5.03, 17.198], [3.523, 1.515, 20.833], [7.121, 10.306, 17.319], [2.028, 5.978, 17.286], [5.266, 3.909, 22.849], [7.066, 8.988, 18.838], [3.444, 8.461, 15.138], [10.523, 4.234, 21.034], [8.763, 1.472, 22.79], [1.661, 5.113, 19.194], [1.776, 6.722, 22.797], [1.769, 10.601, 21.32], [1.596, 7.715, 18.311], [3.525, 6.765, 20.841], [3.519, 9.49, 21.038], [10.52, 6.761, 20.843], [8.772, 6.721, 22.798], [10.269, 9.823, 17.057], [6.984, 3.458, 19.046], [7.018, 1.512, 20.834], [5.271, 9.159, 22.846], [7.021, 8.013, 22.425], [8.611, 6.586, 15.755], [6.355, 4.394, 14.459], [10.52, 8.017, 22.422], [6.511, 7.353, 17.859], [3.225, 1.518, 17.69], [7.018, 2.764, 22.418], [8.772, 5.351, 21.326], [5.27, 6.718, 22.802], [5.446, 2.288, 18.638], [5.306, 4.728, 19.304], [1.753, 2.688, 19.312], [0.51, 0.67, 14.837], [2.952, 0.073, 11.586], [0.674, 8.083, 13.453], [7.137, 6.42, 13.754], [3.29, 4.34, 17.229], [9.186, 3.842, 14.664], [2.983, 3.895, 11.994], [3.401, 8.237, 19.282], [3.983, 4.708, 14.866], [1.584, 5.623, 15.26], [8.678, 1.441, 15.624], [1.653, 7.672, 11.014], [3.721, 6.595, 10.137]]}, "run_times": ["melt and quench of 2 cells with the learned potential PET-MAD, 64 runs (158 atoms): 2,682 to 5,552 s each on 4 vCPUs (AMD EPYC, Intel Xeon).", "r²SCAN relaxation, 128 runs (158 atoms): 75 to 1,528 s each on 16 vCPUs (AMD EPYC, Intel Xeon).", "HSE06 single point, 4 runs (158 atoms): 374 to 922 s each on 16 vCPUs (AMD EPYC, Intel Xeon)."]}